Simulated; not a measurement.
{"formula": "YbPuO4", "space_group": "R-3m", "property": "relaxed structure and formation energy", "method": {"name": "r²SCAN+U (U = 1 eV on Pu)", "program": "dft", "known_error": "On 18 oxides and halides of Np and Pu in our tests, each left out of the fit of its elements' energies, it missed measured formation enthalpies by 0.04 eV per atom on average, but, partly against estimated enthalpies, it put some halides 0.05 to 0.27 too low."}, "notes": ["A learned potential took the relaxation's first steps, and DFT finished it. No distortion of lower symmetry was looked for, except any that an order of spins or orbitals brings, so the crystal may be unstable against one.", "The values with spin–orbit coupling rest on a further run, with no atom moved and the spins started along c. All the others leave it out.", "The hull is built from a list of measured and predicted phases of these elements, in the same method. Most of those were relaxed by a learned potential and then loosely by DFT, which in a few left the potential's cell as it was.", "The energies of the metals with a U, and of O₂, F₂ and Cl₂, each have a shift that is fitted to measured formation enthalpies.", "The density takes Pu's mass number as 244.", "A label such as O1 counts that element's sites, in the structure's order.", "The formation energy is relative to fcc Yb, Pu's fitted energy and O₂'s fitted energy.", "Our list of phases has no other structure of this formula, so none was compared.", "r²SCAN binds trivalent Yb too weakly, by about 0.6 eV for each Yb atom beyond its usual error, and divalent YbCl₂ by 0.4, in our tests against measurement. It also puts Yb's filled 4f levels too high, which narrows the gap of a compound of divalent Yb or closes it.", "The moments on plutonium are the spins alone, without the orbital moment, which opposes the spin and is usually as large or larger. The real moments on plutonium, and their order, may be quite different, or they may vanish.", "Plutonium has no stable isotope, so this crystal is radioactive.", "The formation energy isn't corrected for spin–orbit coupling.", "Beside the open 4f shell of trivalent Ce, Eu or Yb, the gap in r²SCAN+U usually opens at the 4f levels, and was 4 to 8 times too narrow in our tests on five oxides.", "With spin–orbit coupling a gap in r²SCAN+U is usually too narrow, so it needn't be nearer the real one than the gap without.", "r²SCAN+U can choose the wrong magnetic order, or give one to a crystal that really has none."], "caution": "Some of these results are doubtful; see the notes after them.", "structure": {"cell": {"a": 3.82, "c": 17.567}, "sites": [["Yb", "3a", 0, 0, 0], ["Pu", "3b", 0, 0, 0.5], ["O", "6c", 0, 0, 0.1299], ["O", "6c", 0, 0, 0.3795]], "relaxed_in": "r²SCAN+U (U = 1 eV on Pu)", "before_relaxation": {"source": "a calculated one from the Alexandria database", "space_group": "R-3m", "cell": {"a": 3.862, "c": 17.316}, "sites": [["Yb", "3a", 0, 0, 0], ["Pu", "3b", 0, 0, 0.5], ["O", "6c", 0, 0, 0.1357], ["O", "6c", 0, 0, 0.3865]]}}, "values": {"formation_energy_eV_per_atom": -3.355, "energy_above_hull_meV_per_atom": 0, "band_gap_eV": 0.69, "gap_is_direct": true, "least_direct_gap_eV": 0.69, "density_g_per_cm3": 10.79, "volume_Å3_per_atom": 12.34, "magnetic_order": "ferrimagnetic", "kind_of_order_is_decided_in_this_method": true, "net_moment_μB_per_formula_unit": 2.0, "band_gap_with_spin_orbit_eV": 0.58, "dimensions_of_bonding": 3, "is_polar": false, "nearest_neighbours_Å": {"Pu–O": 2.12, "Yb–O": 2.28}, "neighbours": {"Yb": "8 O (2 at 2.28 and 6 at 2.35 Å) [YbO₈ cube]", "Pu": "8 O (2 at 2.12 and 6 at 2.30 Å) [PuO₈ cube]", "O1": "1 Yb at 2.28 Å and 3 Pu at 2.30 Å", "O2": "1 Pu at 2.12 Å and 3 Yb at 2.35 Å"}, "shortest_distances_of_other_pairs_Å": {"Yb–Pu": 3.67, "Yb–Yb": 3.82, "Pu–Pu": 3.82}, "lowest_mixture_of_other_formulas": [{"formula": "PuO2", "space_group": "Fm-3m", "share_of_atoms": 0.5, "formation_energy_eV_per_atom": -3.613, "structure_is_from": "the Materials Project"}, {"formula": "YbO2", "space_group": "C2/m", "share_of_atoms": 0.5, "formation_energy_eV_per_atom": -2.973, "structure_is_by_analogy": true}], "energy_above_that_mixture_meV_per_atom": -63}, "notes_on_the_results": {"notes": ["Through its 8 O, Yb shares edges with 6 Yb and 6 Pu. Through its 8 O, Pu shares edges with 6 Yb and 6 Pu.", "The relaxed crystal is itself among the listed phases, one built by analogy with a form of SrPuO₄.", "Occupations of the f shells' natural orbitals, out of 1 for each spin, with U = 1 eV on Pu: Pu, majority 0.99 × 2, 0.98, 0.45, 0.22, 0.20 × 2 and minority 0.22, 0.14, 0.11 × 2, 0.05 × 2, 0.04. These 5f orbitals are found without spin–orbit coupling, which would mix them, so the real states are combinations of them.", "The electrons with a U may settle in several states, and this is the lowest that a search found in this cell.", "The band gap is direct, at Γ. Both edges of the gap belong to the majority spin. The conduction bands are as low at the zone-boundary point k = (0, 0, 1.5), to within 0.01 eV. Here k is in the reciprocal axes of the conventional cell.", "Spin–orbit coupling changes the gap by at most a third, and on average narrows the direct gaps by under a third of the least one, so the bands are taken not to be inverted by it."]}, "run_times": {"relaxation_and_ground_state": ["The learned potential PET-OMat, first guess at the structure, which DFT may not use (6 atoms): 8 s on 4 vCPUs (Intel Xeon).", "r²SCAN+U single point, 14 runs: from 22 s (6 atoms, 108 k-points, spin-polarised, light settings) to 5.8 min (12 atoms, 128 k-points, spin-polarised, light settings) on 4 vCPUs (Intel Xeon), summing to 22 min.", "r²SCAN+U single point (24 atoms, 64 k-points, spin-polarised, light settings): 80 s on 16 vCPUs (Intel Xeon).", "r²SCAN+U search for the lowest filling of the orbitals, 2 runs (6 atoms, 32 k-points, spin-polarised, light settings): 17 to 21 s each on 4 vCPUs (Intel Xeon).", "r²SCAN+U relaxation (6 atoms, 256 k-points, spin-polarised, 7 steps): 2.4 min on 4 vCPUs (Intel Xeon).", "r²SCAN+U single point with band energies, 3 runs (6 atoms, spin-polarised): from 30 s (196 k-points, bands at 17 k-points) to 76 s (500 k-points, bands at 171 k-points) on 4 vCPUs (Intel Xeon), summing to 2.5 min.", "r²SCAN+U+SOC single point with band energies (6 atoms, 196 k-points, bands at 17 k-points): 1.8 min on 4 vCPUs (Intel Xeon).", "r²SCAN+U+SOC single point with band energies (6 atoms, 196 k-points, with a search for the band edges over many further k-points): 64 s on 16 vCPUs (Intel Xeon).", "Together these used 2.6 vCPU-hours."]}}